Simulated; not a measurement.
{"formula": "FeIrBr6", "space_group": "P-31c", "property": "altermagnetism and spin splitting", "method": {"name": "r²SCAN+U+rVV10 (U = 2.5 eV on Fe)", "program": "dft", "known_error": "Its classing of a given order agreed with a second analysis for all 137 antiferromagnets in our tests, so it is as sure as the calculated order and structure."}, "notes": ["These values belong to the calculated collinear order, which may well not be the real one, and another order would have others.", "In the calculated order, spins are opposed in all of the Fe–Fe pairs at 6.04 Å and in none at 6.37 Å. The real crystal's pattern can be another.", "The values leave out spin–orbit coupling.", "The remaining notes are on the crystal's structure and ground state.", "In our tests on five chlorides and bromides, the gap in r²SCAN with a U was up to 1.5 eV too narrow.", "With spin–orbit coupling a gap in r²SCAN+U+rVV10 is usually too narrow, so it needn't be nearer the real one than the gap without.", "r²SCAN+U+rVV10 can choose the wrong magnetic order, or give one to a crystal that really has none."], "values": {"is_altermagnet": false, "largest_spin_moment_within_a_sphere_μB": 3.98}, "structure": {"cell": {"a": 6.374, "c": 12.084}, "sites": [["Fe", "2a", 0, 0, 0.25], ["Ir", "2c", "1/3", "2/3", 0.25], ["Br", "12i", 0.0205, 0.3412, 0.1313]], "relaxed_in": "r²SCAN+U+rVV10 (U = 2.5 eV on Fe)", "starting_structure": "a calculated one, made by putting other elements into a structure from the Materials Project or the Crystallography Open Database and relaxing it with the learned potential PET-OMat"}, "ground_state": {"method": "r²SCAN+U+rVV10", "program": "dft", "energy_above_hull_meV_per_atom": 0, "magnetic_order": "antiferromagnetic"}, "notes_on_the_results": {"notes": ["It isn't an altermagnet, since an inversion takes one spin's atoms to the other's, which makes the two spins' bands the same at every k-point. None of the orders that were searched is one."]}}